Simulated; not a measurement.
{"formula": "MgNiPdF6", "space_group": "P4_2nm", "property": "refractive index and optical absorption", "method": {"name": "r²SCAN+U by independent particles, moved to HSE06's gap, without excitons, local fields, phonons or spin–orbit coupling", "program": "dft", "known_error": "We have no test on magnets, and in our tests on 54 other crystals with direct gaps over 1.2 eV, it missed the refractive index measured below the gap by 3% on average."}, "notes": ["In a magnet one shift for all transitions is crude, and those within an ion's own shell, which colour many such crystals, are missing.", "The onsets share the error of HSE06's gap. In our tests on 44 magnetic insulators of 3d metals, HSE06 missed the measured gap, mostly an edge of absorption, by 0.7 eV on average, and was usually too wide.", "The remaining notes are on the crystal's structure and ground state.", "r²SCAN+U can choose the wrong magnetic order, or give one to a crystal that really has none."], "caution": "The crystal's structure or ground state is in some doubt; see the notes after the results.", "structure": {"cell": {"a": 4.777, "c": 9.474}, "sites": [["Mg", "2a", 0, 0, 0], ["Ni", "2a", 0, 0, 0.3347], ["Pd", "2a", 0, 0, 0.6672], ["F", "4c", 0.1824, 0.1824, 0.1665], ["F", "4c", 0.2031, 0.2031, 0.8461], ["F", "4c", 0.2052, 0.2052, 0.4895]], "relaxed_in": "r²SCAN+U (U = 2.4 eV on Ni)", "starting_structure": "a calculated one from the Alexandria database"}, "values": {"refractive_index_at_long_wavelengths": 1.56, "electronic_permittivity": 2.43, "refractive_index_at_589_nm": 1.57, "refractive_index_at_589_nm_by_polarisation": {"across c": 1.56, "along c": 1.6}, "birefringence_at_long_wavelengths": 0.033, "birefringence_at_589_nm": 0.034, "abbe_number": 49, "onset_of_direct_absorption_at_1_per_μm_eV": 4.57, "onset_above_band_gap_eV": 0.63, "onset_of_direct_absorption_at_10_per_μm_eV": 5.69, "direct_absorption_at_589_nm_per_μm": 0, "efficiency_of_an_ideal_solar_cell_0.5_μm_thick_by_direct_absorption_percent": 0.0}, "ground_state": {"method": "r²SCAN+U", "program": "dft", "energy_above_hull_meV_per_atom": 20, "magnetic_order": "antiferromagnetic"}, "notes_on_the_results": {"notes": ["Every transition is moved up by 1.77 eV, which makes the least direct gap 4.01 eV, as in HSE06. The band gap in HSE06 is 3.94 eV, and without phonons nothing is absorbed between the two.", "The transition across r²SCAN+U's least direct gap, at R, is forbidden or nearly so: its Kane energy 2|p|²/m is under 0.01 eV. No transition at that point up to 3.0 eV higher has a mean Kane energy of 1 eV.", "Direct absorption that is under 1 per μm, but can still matter in a thick piece, begins at the least direct gap of 4.01 eV.", "Some polarisation reaches 1 per μm at 4.56 eV, and at 5.04 eV all of them do, a spread of 0.48 eV. By axis, it is first reached at 4.56 eV across c and 4.98 eV along c. In between, the strongest absorption falls back to 0.51 per μm, at 4.90 eV.", "Up to 11 eV, the mean ε₂, smoothed by 0.1 eV, has peaks of 0.85 at 6.2 eV, 2.2 at 7.7 eV and 1.3 at 10.2 eV.", "The remaining notes are on the crystal's structure and ground state.", "The crystal has moments on Pd, which has no U, and in our tests on such compounds the gap in r²SCAN+U was typically a third of HSE06's."]}, "run_times": {"this_property": ["HSE06 single point with band energies (18 atoms, 75 k-points, bands at 5 k-points, spin-polarised): 82 s on 16 vCPUs (AMD EPYC).", "r²SCAN+U single point with independent-particle optics (18 atoms, 192 k-points, 48-point k-mesh for the optics, 158 bands, k·p interpolation between the k-points, spin-polarised): 46 s on 16 vCPUs (AMD EPYC).", "r²SCAN+U single point with independent-particle optics (18 atoms, 192 k-points, 1 k-point for the optics, 45 empty bands, spin-polarised): 56 s on 16 vCPUs (AMD EPYC).", "Together these used 49 vCPU-minutes."]}}